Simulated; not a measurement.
{"material": "amorphous Sn₇₇Zn₁₃W₁₀ oxide", "family": "amorphous oxide semiconductors", "design": {"base": "Sn", "second": "Zn", "second_percent": 13, "third": "W", "third_percent": 10, "fourth": null, "fourth_percent": 0}, "nominal_atomic_percent": {"O": 66.33, "Sn": 25.93, "W": 3.37, "Zn": 4.38}, "method": "One cell of this glass, which learned potentials quenched from the melt and DFT then relaxed. One cell's values scatter about the glass's. Springs kept the hot anions from pairing. So fast a quench leaves more disorder than a real glass has, and the composition may really crystallise or unmix. VASP then calculated the cells in r²SCAN+rVV10 at one k-point, without spin. A cell counts as relaxed if no force is over 0.15 eV/Å. A learned potential proposes how the ions follow a strain or a field, and directions in which it slides are pinned. That can leave one cell's modulus a fifth too high. The moduli are Voigt's averages, an upper bound. Neighbours are counted within 1.32 times the cation's usual distance to its three nearest anions, and their means are over the cations. The mean bond length averages each kind of bond's median. The formation energy is from the elements' crystals and molecules, whose runs had their own cutoff and k-meshes, with no correction. The electrons' responses are plain r²SCAN's. ε∞ is from our DFT code, by perturbation theory on a 3×3×3 mesh, with the cells as VASP had relaxed them. The ions' part of κ is VASP's, with Born charges from a finite field at one k-point. The spectrum is VASP's, of independent electrons on a 3×3×3 mesh, with the empty bands raised by HSE06's shift. Tauc's line is fitted where α is 30,000 to 200,000 per cm, and no gap is given where it ends well below the cells' lowest transitions. The index is at 633 nm, from our DFT code's ε∞, with that spectrum's dispersion.", "check_against_measurements": {"summary": "Against measurements on dense films and bulk glasses of oxides and oxynitrides, this method's mean error, and its root-mean-square error in a change, were: density 1% low and 5% (45 cases); Young's modulus 18% low and 21% (29 cases); index 1% high and 3% (34 cases); dielectric constant κ 3% low and 37% (76 cases); Tauc gap 13% low and 23% (31 cases, and 1 with no value). Over amorphous materials of all sorts, they were 1% high and 2% for 50 bond lengths, and 1% high and 13% for 53 coordination numbers. No formation energy or thermal conductivity was compared. Those cases had ε∞ from VASP's finite field at one k-point, so the index and κ with our DFT code's ε∞ haven't been compared with measurements.", "properties": {"density": {"bar": "met", "least_change_taken_as_resolved": "12%"}, "Young's modulus": {"bar": "missed, with an error in a change of 21% (23% among films), against a bar of 11% and 64% for predicting no change", "least_change_taken_as_resolved": "26%"}, "refractive index": {"bar": "missed, with an error in a change of 4.1% among films, against a bar of 3.5% and 19% for predicting no change", "least_change_taken_as_resolved": "7%"}, "dielectric constant κ": {"bar": "missed, with an error in a change of 37% (45% among films), against a bar of 15% and 90% for predicting no change", "least_change_taken_as_resolved": "57%"}, "mean bond length": {"bar": "missed, with an error in a change of 2.7% among films, against a bar of 2% and 22% for predicting no change", "least_change_taken_as_resolved": "4%"}, "mean coordination number": {"bar": "missed, with an error in a change of 13% (15% among films), against a bar of 10% and 69% for predicting no change", "least_change_taken_as_resolved": "17%"}}}, "atoms_in_the_cell": {"O": 68, "Sn": 26, "W": 4, "Zn": 4}, "density_g_per_cm3": 6.505, "youngs_modulus_gpa": 110.875, "mean_coordination": 5.794, "mean_bond_length_angstrom": 2.041, "formation_energy_ev_per_atom": -1.794, "static_dielectric_constant": 14.683, "refractive_index": 2.099, "tauc_gap_ev": 2.906, "bulk_modulus_gpa": 95.716, "shear_modulus_gpa": 42.418, "electronic_dielectric_constant": 4.204, "hse06_gap_between_levels_at_gamma_ev": 2.611, "failures": [], "structure_from_the_learned_potential": {"cubic_cell_side_angstrom": 10.974, "positions_angstrom": {"O": [[3.503, 2.248, 1.079], [10.607, 9.354, 3.762], [6.358, 6.372, 2.75], [5.177, 10.825, 2.963], [0.208, 9.291, 9.454], [4.676, 7.132, 4.922], [0.34, 6.691, 3.641], [7.055, 10.46, 7.492], [7.651, 3.461, 3.144], [3.947, 3.961, 6.675], [2.767, 4.996, 3.891], [2.525, 10.333, 3.494], [1.118, 10.07, 7.052], [10.755, 1.31, 10.278], [9.705, 0.105, 7.436], [5.962, 4.55, 8.801], [3.806, 6.129, 10.288], [1.257, 3.529, 6.007], [10.03, 6.718, 8.288], [6.856, 10.946, 10.524], [6.365, 7.776, 9.973], [8.735, 8.4, 1.775], [3.071, 7.428, 2.436], [10.171, 10.433, 1.069], [1.942, 8.678, 5.156], [7.547, 7.79, 7.492], [2.452, 0.359, 9.173], [9.253, 6.812, 10.839], [1.594, 5.262, 1.252], [0.745, 1.991, 7.832], [0.697, 8.051, 1.374], [4.502, 0.031, 0.547], [1.06, 2.675, 1.418], [5.226, 9.525, 8.63], [9.213, 4.135, 8.692], [10.024, 4.301, 0.558], [4.271, 4.753, 1.633], [3.296, 2.222, 3.635], [8.587, 9.265, 9.705], [9.335, 2.512, 5.844], [1.809, 6.475, 6.539], [5.224, 1.303, 8.903], [3.354, 3.299, 9.546], [10.19, 5.163, 5.939], [8.677, 10.78, 4.925], [1.728, 0.172, 1.147], [3.266, 8.628, 10.853], [6.121, 1.488, 6.007], [10.115, 1.461, 2.583], [5.749, 2.698, 10.891], [2.693, 8.297, 8.103], [0.618, 0.657, 5.009], [0.887, 4.477, 8.468], [8.231, 2.279, 0.113], [7.773, 1.89, 8.37], [4.108, 9.814, 6.082], [0.924, 6.781, 9.969], [0.33, 3.992, 3.567], [6.874, 5.167, 0.365], [3.397, 1.342, 6.514], [10.321, 8.212, 6.391], [7.592, 0.112, 2.033], [4.775, 6.898, 7.566], [7.444, 5.175, 6.289], [8.301, 6.954, 4.707], [6.126, 8.642, 1.395], [5.473, 4.588, 4.682], [8.815, 5.673, 2.39]], "Sn": [[10.409, 10.113, 5.753], [10.111, 8.663, 0.136], [0.74, 7.828, 8.014], [4.276, 7.896, 9.349], [4.417, 6.068, 3.299], [5.542, 5.133, 6.967], [10.419, 3.512, 7.241], [8.968, 6.629, 6.582], [2.618, 3.693, 2.285], [4.96, 4.534, 10.512], [7.463, 7.011, 1.055], [7.367, 5.202, 4.15], [1.485, 8.528, 3.226], [8.14, 3.883, 1.291], [3.654, 1.413, 10.229], [2.309, 7.032, 0.504], [2.379, 10.807, 5.538], [3.425, 7.796, 6.248], [10.795, 5.314, 2.162], [2.387, 3.241, 7.724], [5.061, 0.203, 7.206], [8.083, 1.036, 6.444], [1.086, 5.294, 5.078], [0.491, 0.205, 8.67], [3.401, 0.652, 2.317], [10.421, 5.335, 9.732]], "W": [[6.96, 1.67, 9.918], [7.151, 8.984, 8.726], [6.092, 10.399, 1.461], [0.191, 1.113, 1.049]], "Zn": [[10.682, 2.263, 4.334], [9.235, 10.675, 2.951], [4.53, 2.742, 5.157], [9.444, 7.805, 3.501]]}}, "structure_relaxed_by_dft": {"cubic_cell_side_angstrom": 10.97, "positions_angstrom": {"O": [[3.492, 2.252, 1.091], [10.617, 9.362, 3.759], [6.366, 6.364, 2.776], [5.18, 10.821, 2.913], [0.204, 9.284, 9.439], [4.667, 7.18, 4.888], [0.349, 6.695, 3.644], [7.037, 10.465, 7.467], [7.64, 3.446, 3.176], [3.942, 3.964, 6.693], [2.775, 4.989, 3.904], [2.548, 10.319, 3.498], [1.126, 10.08, 7.044], [10.756, 1.328, 10.262], [9.695, 0.1, 7.423], [5.974, 4.48, 8.83], [3.834, 6.134, 10.297], [1.257, 3.52, 5.992], [10.018, 6.714, 8.303], [6.849, 10.944, 10.479], [6.337, 7.772, 9.894], [8.764, 8.378, 1.811], [3.067, 7.416, 2.434], [10.148, 10.444, 1.054], [1.929, 8.665, 5.157], [7.544, 7.814, 7.444], [2.45, 0.387, 9.162], [9.289, 6.786, 10.882], [1.603, 5.254, 1.248], [0.732, 1.986, 7.817], [0.701, 8.038, 1.369], [4.497, 0.033, 0.515], [1.064, 2.678, 1.427], [5.209, 9.548, 8.614], [9.206, 4.123, 8.699], [10.033, 4.278, 0.57], [4.269, 4.747, 1.652], [3.292, 2.21, 3.65], [8.583, 9.226, 9.707], [9.32, 2.514, 5.832], [1.811, 6.468, 6.543], [5.218, 1.34, 8.881], [3.34, 3.313, 9.548], [10.185, 5.159, 5.945], [8.672, 10.774, 4.91], [1.701, 0.172, 1.176], [3.246, 8.636, 10.841], [6.109, 1.498, 5.991], [10.052, 1.51, 2.553], [5.718, 2.68, 10.912], [2.693, 8.303, 8.091], [0.613, 0.666, 4.993], [0.886, 4.472, 8.468], [8.206, 2.293, 0.091], [7.781, 1.894, 8.339], [4.101, 9.817, 6.067], [0.942, 6.764, 9.953], [0.322, 4.007, 3.553], [6.896, 5.15, 0.393], [3.385, 1.349, 6.519], [10.316, 8.206, 6.396], [7.592, 0.115, 1.986], [4.764, 6.871, 7.559], [7.449, 5.159, 6.331], [8.298, 6.937, 4.726], [6.145, 8.618, 1.328], [5.468, 4.596, 4.703], [8.817, 5.656, 2.417]], "Sn": [[10.412, 10.104, 5.745], [10.117, 8.663, 0.142], [0.743, 7.817, 8.013], [4.27, 7.906, 9.337], [4.419, 6.069, 3.306], [5.549, 5.105, 7.01], [10.405, 3.505, 7.237], [8.965, 6.622, 6.599], [2.613, 3.689, 2.305], [4.969, 4.532, 10.545], [7.5, 6.977, 1.119], [7.365, 5.188, 4.183], [1.493, 8.527, 3.221], [8.161, 3.845, 1.325], [3.655, 1.435, 10.227], [2.32, 7.023, 0.499], [2.373, 10.812, 5.53], [3.426, 7.796, 6.241], [10.799, 5.339, 2.152], [2.376, 3.231, 7.721], [5.048, 0.204, 7.197], [8.074, 1.03, 6.423], [1.086, 5.29, 5.08], [0.488, 0.206, 8.663], [3.4, 0.649, 2.31], [10.423, 5.32, 9.733]], "W": [[6.936, 1.693, 9.877], [7.147, 8.991, 8.705], [6.1, 10.389, 1.401], [0.168, 1.135, 1.048]], "Zn": [[10.67, 2.276, 4.317], [9.224, 10.675, 2.944], [4.524, 2.742, 5.166], [9.461, 7.8, 3.547]]}}, "run_times": ["r²SCAN response to a field in our DFT code, 4 runs (98 to 102 atoms): 29 to 46 s each on one H100."]}